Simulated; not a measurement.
{"formula": "Sr2MnAlTe5", "space_group": "Cmc2_1", "property": "Bader charges", "method": {"name": "r²SCAN+rVV10, with Bader's analysis of the density", "program": "our DFT code", "known_error": "In our tests on over 100 crystals, our DFT code's and VASP's mean charges of an element differed by 0.01 e in the median, and by about 0.3 e at most, in perchlorates, where our DFT code's match a calculation with all the electrons."}, "notes": ["Sites are numbered by element in the order of the structure's list, and are given only where an element's atoms differ by 0.05 e or more.", "A Bader charge is not an oxidation state: in a salt it's usually smaller, and in an alloy it also counts how the atoms share the space.", "Our own script averages the atoms' charges, and gives any maximum of the density on a bond between two like atoms of a non-metal or metalloid to those atoms.", "Electrons between the atoms, as in an electride, count as an atom's unless the density has a maximum there.", "The values leave out spin–orbit coupling.", "The remaining notes are on the crystal's structure and ground state.", "r²SCAN+rVV10 can give a metal moments that are too large, or that the real one lacks, and can choose the wrong order."], "caution": "The crystal's structure or ground state is in some doubt; see the notes after the results.", "values": {"mean_charges_e": {"Sr": 1.48, "Mn": 0.98, "Al": 2.0, "Te": -1.19}, "charges_of_unlike_sites_e": {"Te1": -1.36, "Te2": -0.97, "Te3": -0.97, "Te4": -1.24, "Te5": -1.4}, "mean_basin_volumes_Å3": {"Sr": 20.7, "Mn": 14.4, "Al": 8.1, "Te": 44.6}}, "structure": {"cell": {"a": 4.263, "b": 20.114, "c": 13.399}, "sites": [["Sr", "4a", 0, 0.1081, 0], ["Sr", "4a", 0, 0.1199, 0.3616], ["Mn", "4a", 0, 0.2274, 0.6272], ["Al", "4a", 0, 0.4278, 0.2135], ["Te", "4a", 0, 0.0503, 0.6025], ["Te", "4a", 0, 0.2754, 0.9898], ["Te", "4a", 0, 0.2999, 0.2595], ["Te", "4a", 0, 0.3609, 0.675], ["Te", "4a", 0, 0.4898, 0.3808]], "relaxed_in": "r²SCAN+rVV10", "starting_structure": "a calculated one from the Alexandria database"}, "ground_state": {"method": "r²SCAN+rVV10", "program": "our DFT code", "energy_above_hull_meV_per_atom": 73, "magnetic_order": "ferromagnetic", "kind_of_order_is_decided_in_this_method": false}, "notes_on_the_results": {"notes": ["The remaining notes are on the crystal's structure and ground state.", "The magnetic order is undecided, since the lowest states are too close to rank with confidence."]}, "run_times": {"this_property": ["Our DFT code, r²SCAN+rVV10 single point with Bader charges (18 atoms, 160 k-points, spin-polarised): 2.9 min on 16 vCPUs (AMD EPYC)."]}}